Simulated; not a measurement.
{"formula": "AgPS", "space_group": "Pnma", "property": "relaxed structure and formation energy", "method": {"name": "r²SCAN", "program": "dft", "known_error": "On compounds other than oxides and halides in our tests, it missed measured formation enthalpies by 0.06 eV per atom and volumes by 1.6% on average. Its competing phases and elements may have used one too. Put on one zero, their energies agreed within 0.13 meV per atom in nine of ten, but about one magnetic run in fifty ended in another state."}, "notes": ["A learned potential took the relaxation's first steps, and DFT finished it. No distortion of lower symmetry was looked for, except any that an order of spins or orbitals brings, so the crystal may be unstable against one.", "The hull is built from a list of measured and predicted phases of these elements, in the same method. Most of those were relaxed by a learned potential and then loosely by DFT, which in a few left the potential's cell as it was.", "In our tests the cohesive energies of 22 transition metals missed by 0.4 eV per atom on average, and a compound carries its elements' errors in proportion.", "The formation energy is relative to fcc Ag, black P (measured enthalpies usually start from red P or else from white P, which lies higher) and orthorhombic S₈.", "Our list of phases has no other structure of this formula, so none was compared.", "r²SCAN puts Cu's and Ag's filled d levels too high, so such a compound's gap is typically 0.6 to 1.1 eV too narrow, and can close."], "caution": "Some of these results are doubtful; see the notes after them.", "structure": {"cell": {"a": 11.992, "b": 3.541, "c": 5.878}, "sites": [["Ag", "4c", 0.1468, 0.25, 0.0913], ["P", "4c", 0.0013, 0.25, 0.3739], ["S", "4c", 0.3428, 0.25, 0.2666]], "relaxed_in": "r²SCAN", "before_relaxation": {"source": "a calculated one from the Alexandria database", "space_group": "Pnma", "cell": {"a": 12.029, "b": 3.583, "c": 5.937}, "sites": [["Ag", "4c", 0.1484, 0.25, 0.0895], ["P", "4c", 0.0021, 0.25, 0.3743], ["S", "4c", 0.3439, 0.25, 0.2689]]}}, "values": {"formation_energy_eV_per_atom": -0.161, "energy_above_hull_meV_per_atom": 35, "cohesive_energy_eV_per_atom": 3.23, "band_gap_eV": 0.36, "gap_is_direct": false, "least_direct_gap_eV": 0.49, "density_g_per_cm3": 4.55, "volume_Å3_per_atom": 20.8, "magnetic_order": "none", "dimensions_of_bonding": 3, "is_polar": false, "nearest_neighbours_Å": {"P–S": 2.07, "Ag–P": 2.41}, "neighbours": {"Ag": "1 P at 2.41 Å and 3 S (1 at 2.57 and 2 at 2.61 Å) [AgPS₃, with angles of 86, 104, 113 and 123°]", "P": "1 S at 2.07 Å, 2 P at 2.31 Å and 1 Ag at 2.41 Å", "S": "1 P at 2.07 Å and 3 Ag (1 at 2.57 and 2 at 2.61 Å)"}, "shortest_distances_of_other_pairs_Å": {"Ag–Ag": 3.54}, "lowest_mixture_of_other_formulas": [{"formula": "Ag3PS4", "space_group": "Pmn2_1", "share_of_atoms": 0.667, "formation_energy_eV_per_atom": -0.266, "structure_is_from": "the Materials Project"}, {"formula": "Ag3P11", "space_group": "Cm", "share_of_atoms": 0.318, "formation_energy_eV_per_atom": -0.06, "structure_is_from": "the Materials Project"}, {"formula": "Ag", "share_of_atoms": 0.015}], "energy_above_that_mixture_meV_per_atom": 35}, "notes_on_the_results": {"notes": ["With a gap as narrow as this crystal's, r²SCAN can put the wrong valley lowest, as it does in Ge.", "Through its 3 S, Ag shares corners with 6 Ag (Ag–S–Ag 86 to 110°). That count leaves out P.", "The relaxed crystal is itself among the listed phases, one built by analogy.", "No moments survive from a start with parallel spins.", "The band gap is indirect, from Γ to a point near k = (0.08, 0, 0.39). The least direct gap lies at Γ. Here k is in the reciprocal axes of the conventional cell."]}, "run_times": {"relaxation_and_ground_state": ["The learned potential PET-MAD, first guess at the structure, which DFT may not use (12 atoms): 10 s on 4 vCPUs (AMD EPYC).", "r²SCAN single point, 5 runs (12 atoms): from 5 s (60 k-points, light settings) to 16 s (192 k-points) on 4 vCPUs (AMD EPYC), summing to 54 s.", "r²SCAN relaxation (12 atoms, 80 k-points, 7 steps): 9 s on 16 vCPUs (AMD EPYC).", "r²SCAN single point with band energies (12 atoms, 96 k-points, bands at 127 k-points): 8 s on 16 vCPUs (AMD EPYC).", "r²SCAN single point with band energies, 2 runs (12 atoms, 96 k-points): 11 s (bands at 10 k-points) and 13 s (bands at 16 k-points) on 4 vCPUs (AMD EPYC).", "Together these used 10 vCPU-minutes."]}}